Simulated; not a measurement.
{"formula": "SiAs4Se8", "space_group": "F-43m", "property": "self-trapping of a carrier as a small polaron", "of": {"carrier": "hole"}, "method": {"name": "r²SCAN+rVV10 supercell at one k-point, searched from several distortions in PBEsol, with the carrier's self-interaction avoided by taking its energy from an orbital of the distorted, neutral cell and its forces from a run with a twentieth of it, and corrected for the cell's size", "program": "VASP 6.6.1, with our DFT code for the permittivities, and pydefect 0.10.1 for the correction", "known_error": "In 34 cases in oxides and halides, of which only three were free holes, it agreed with measurement on whether a carrier traps itself."}, "notes": ["A starting distortion around a single atom was calculated for Se and As, and for no other element."], "caution": "The crystal's structure or ground state is in some doubt; see the notes after the results.", "values": {"trapping_energy_eV": 0.0}, "structure": {"cell": {"a": 10.911}, "sites": [["Si", "4a", 0, 0, 0], ["As", "16e", 0.3853, 0.3853, 0.3853], ["Se", "16e", 0.1207, 0.1207, 0.1207], ["Se", "16e", 0.6193, 0.6193, 0.6193]], "relaxed_in": "r²SCAN+rVV10", "starting_structure": "a calculated one from the Open Quantum Materials Database"}, "ground_state": {"method": "r²SCAN+rVV10", "program": "our DFT code", "energy_above_hull_meV_per_atom": 49, "magnetic_order": "none"}, "notes_on_the_results": {"notes": ["The supercell has 52 atoms, and its images lie 10.9 Å apart. In that cell, at one mean-value k-point, away from Γ, VASP relaxed five starting distortions with PBEsol, in which none bound the hole, and then the likeliest that hadn't stayed localised with r²SCAN+rVV10. In r²SCAN+rVV10, at that k-point, the undistorted cell's highest filled orbital is 82% on Se and 18% on As, counting only what lies within spheres about the atoms.", "No self-trapped hole was found. Held on a pair of Se that were 3.68 Å apart, it costs 0.9 eV more than a free one in PBEsol. From the likeliest other starting structure it spread too far to count as localised in both functionals, even when the forces that it exerts on the atoms were artificially increased. So the trapping energy is given as 0. A large polaron, wider than the cell, isn't ruled out.", "The remaining notes are on the crystal's structure and ground state.", "At its size, the gap in r²SCAN+rVV10 is typically 20 to 40% too narrow, by our tests, and can be under half the real one."]}, "run_times": {"this_property": ["Our DFT code, r²SCAN single point, 2 runs (13 atoms): 17 s (5×5×5 k-mesh) and 18 s (3×3×3 k-mesh) on 4 vCPUs (Intel Xeon Platinum 8259CL).", "Our DFT code, r²SCAN single point with band energies, 2 runs (13 atoms, 4×4×4 k-mesh): 17 s (bands at 21 k-points) and 30 s (bands at 34 k-points) on 4 vCPUs.", "Our DFT code, r²SCAN DFPT Γ-point phonons, permittivity and Born charges with their ground state (13 atoms, 4×4×4 k-mesh, 6×6×6 k-mesh for the density and further k-points of its own for the field's response): 80 s on 16 vCPUs (AMD EPYC).", "pydefect, finite-size charge corrections, 4 runs: 2 to 4 s each on 4 vCPUs (AMD EPYC), summing to 12 s."]}}